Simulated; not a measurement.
{"formula": "LaYO3", "space_group": "Ibca", "property": "spin–orbit splittings at the band edges", "method": {"name": "r²SCAN with spin–orbit coupling", "program": "dft", "known_error": "In our tests on 11 semiconductors with no atom heavier than tellurium, r²SCAN's split-off energies were typically 5% under the measured ones (in Carrier and Wei, arXiv:cond-mat/0403409), while its gaps are usually too narrow, and its spin splittings have had only one test against measurement (Sakano et al., arXiv:1205.3005)."}, "notes": ["The bands, and so the gap, were made self-consistent with spin–orbit coupling, with no atom moved.", "The crystal has an inversion, which with time reversal keeps every level twofold, so no band's spins are split.", "The remaining notes are on the crystal's structure and ground state.", "The gap in r²SCAN is typically 20 to 30% too narrow, by our tests."], "caution": "The crystal's structure or ground state is in some doubt; see the notes after the results.", "values": {"r²SCAN_gap_without_the_coupling_eV": 4.22, "r²SCAN_gap_with_the_coupling_eV": 4.2, "valence_top_at": "Γ", "conduction_bottom_at": "Γ", "valence_spin_splitting_meV": 0, "valence_spin_splitting_coefficient_α_eV_Å": 0, "conduction_spin_splitting_meV": 0, "conduction_spin_splitting_coefficient_α_eV_Å": 0}, "structure": {"cell": {"a": 10.971, "b": 10.992, "c": 11.023}, "sites": [["La", "8a", 0, 0, 0], ["La", "8d", 0.25, 0.2236, 0], ["Y", "8c", 0.2182, 0, 0.25], ["Y", "8e", 0, 0.25, 0.2779], ["O", "16f", 0.098, 0.142, 0.1342], ["O", "16f", 0.1308, 0.1037, 0.8497], ["O", "16f", 0.1404, 0.1262, 0.3907]], "relaxed_in": "r²SCAN", "starting_structure": "an ordered model of a disordered alloy, made by putting other elements into a structure from the Materials Project or the Crystallography Open Database and relaxing it with the learned potential PET-OMat"}, "ground_state": {"method": "r²SCAN", "program": "dft", "energy_above_hull_meV_per_atom": 32, "magnetic_order": "none"}, "notes_on_the_results": {"notes": ["Without the coupling, neither edge is a threefold level that lies clear of the other bands, so no split-off energy is given.", "The remaining notes are on the crystal's structure and ground state.", "Another structure of this formula, one from the Materials Project in space group Pnma, lies 16 meV per atom below the crystal."]}, "run_times": {"this_property": ["r²SCAN+SOC single point with band energies (40 atoms, 16 k-points, with a search for the band edges over many further k-points): 52 s on 16 vCPUs (AMD EPYC)."]}}